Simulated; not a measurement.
{"formula": "Na3Ga(HPO4)(PO4)(OH)", "space_group": "C2/m", "property": "refractive index and optical absorption", "method": {"name": "r²SCAN by independent particles, moved to HSE06's gap, without excitons, local fields, phonons or spin–orbit coupling", "program": "dft", "known_error": "In our tests on 54 crystals with direct gaps over 1.2 eV, it missed the refractive index measured below the gap by 3% on average, while Abbe numbers were about a quarter too high, and absorption near the edge was often only half the measured."}, "notes": ["The onsets share the error of HSE06's gap. In our tests on 19 crystals other than halides to which it gave over 6 eV, HSE06 missed the measured gap, mostly an edge of absorption, by 0.65 eV on average, and was usually too narrow.", "The remaining notes are on the crystal's structure and ground state.", "The gap in r²SCAN is typically 20 to 30% too narrow, by our tests."], "structure": {"cell": {"a": 15.384, "b": 7.151, "c": 7.031, "beta": 96.48}, "sites": [["Na", "4e", 0.25, 0.25, 0], ["Na", "4h", 0, 0.2358, 0.5], ["Na", "4i", 0.3873, 0, 0.789], ["Ga", "4f", 0.25, 0.25, 0.5], ["H", "4i", 0.0588, 0, 0.893], ["H", "4i", 0.189, 0, 0.6827], ["P", "4i", 0.1188, 0, 0.2015], ["P", "4i", 0.3799, 0, 0.2743], ["O", "4i", 0.0269, 0, 0.2605], ["O", "4i", 0.117, 0, 0.974], ["O", "4i", 0.2411, 0, 0.6179], ["O", "4i", 0.3332, 0, 0.072], ["O", "4i", 0.4786, 0, 0.2829], ["O", "8j", 0.147, 0.3227, 0.6148], ["O", "8j", 0.17, 0.178, 0.2648]], "relaxed_in": "r²SCAN", "starting_structure": "a calculated one from the Materials Project"}, "values": {"refractive_index_at_long_wavelengths": 1.55, "electronic_permittivity": 2.39, "refractive_index_at_589_nm": 1.56, "refractive_index_at_589_nm_by_polarisation": {"along b": 1.55, "at 4° from c": 1.55, "nearly perpendicular to the bc plane": 1.57}, "birefringence_at_long_wavelengths": 0.024, "birefringence_at_589_nm": 0.025, "abbe_number": 77, "onset_of_direct_absorption_at_1_per_μm_eV": 7.39, "onset_above_band_gap_eV": 1.3, "onset_of_direct_absorption_at_10_per_μm_eV": 8.09, "direct_absorption_at_589_nm_per_μm": 0, "efficiency_of_an_ideal_solar_cell_0.5_μm_thick_by_direct_absorption_percent": 0.0}, "ground_state": {"method": "r²SCAN", "program": "dft", "energy_above_hull_meV_per_atom": 0, "magnetic_order": "none"}, "notes_on_the_results": {"notes": ["Every transition is moved up by 1.18 eV, which makes the least direct gap 6.11 eV, as in HSE06. The band gap in HSE06 is 6.09 eV, and without phonons nothing is absorbed between the two.", "The transition across r²SCAN's least direct gap, at Γ, is weak: its Kane energy 2|p|²/m is 0.02 eV, as a mean over polarisations. The first transition at that point whose mean Kane energy is 1 eV or more lies 1.44 eV higher.", "Direct absorption that is under 1 per μm, but can still matter in a thick piece, begins at the least direct gap of 6.11 eV.", "Some polarisation reaches 1 per μm at 7.15 eV, and at 7.55 eV all of them do, a spread of 0.40 eV. The first polarisation lies along b and the last at 46° from a, 90° apart.", "Up to 13 eV, the mean ε₂, smoothed, has a peak of 2.8 at 12.4 eV."]}, "run_times": {"this_property": ["HSE06 single point with band energies (34 atoms, 18 k-points, bands at 5 k-points): 95 s on 16 vCPUs (Intel Xeon).", "r²SCAN single point with independent-particle optics, 2 runs (34 atoms, 48 k-points): 16 s (1 k-point for the optics, 59 empty bands) and 3.8 min (89 empty bands) on 16 vCPUs (AMD EPYC).", "Together these used 90 vCPU-minutes."]}}